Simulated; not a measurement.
{"title": "As in place of N, by its depth in AlN(10-10)", "sort": "surface segregation", "process": "epitaxy on AlN from the vapour, or its doping, pretreatment or contamination", "equation": "As (deep) + N (shallow) → As (shallow) + N (deep)", "surface": "AlN(10-10): the unreconstructed m-plane. It is clean.", "series": [{"series": "surface segregation, as the dopant changes (its sublattice: anion sites; crystal: AlN; face: (10-10); cover: none)", "what_changes": "the dopant", "here": "As"}, {"series": "surface segregation, as the crystal changes (dopant: As; its sublattice: anion sites; face: (10-10); cover: none)", "what_changes": "the crystal", "here": "AlN"}, {"series": "surface segregation, as the face changes (dopant: As; its sublattice: anion sites; crystal: AlN; cover: none)", "what_changes": "the face", "here": "(10-10)"}], "method": {"slab": "The slab has 10 atomic layers, and was built at the bulk's r²SCAN+rVV10 lattice constants. Its lowest two layers are held, as is the underside's ending of H. The top's reconstruction and cover were chosen, and weren't tested against others. The dopant was relaxed from the lattice's sites. No other form, such as an interstitial, was searched for. For this record DFT relaxed all but the 48 held atoms of the slab's 176 (Al₈₀AsN₇₉H₁₆), in a periodic cell of 12.42 by 9.95 Å at 90° (1.23 nm²) that is 25 Å high.", "dft": "Plane-wave PAW DFT in our DFT code, with a cutoff of 510 eV (around which the plane waves fade out), a 2×2 mesh of k-points shifted from Γ by 0.5 and 0.5 of a step, Gaussian smearing of 0.02 eV and a dipole correction. Structures were converged on r²SCAN+rVV10's own forces, to 0.03 eV/Å unless a doubt says otherwise, by our optimiser, in which a learned potential only chooses the next point. Each energy is then a single point with a search for lower electronic states, magnetic ones included. The values in HSE06-D3(BJ), rev-vdW-DF2, RPBE and ωB97M-V are such single points on r²SCAN+rVV10's structures, and not those methods' own minima or saddles. RPBE has no dispersion term, so can put a state that dispersion binds, as it does a large adsorbed molecule, far too high.", "search": "Each slab was relaxed by DFT from the built lattice, with no search for rebuilt forms, so a lower form may exist."}, "known_errors": ["This sort of step missed our check against measurements. Against 6 measured segregation enthalpies on Si(001) and Ge(001), r²SCAN+rVV10 was off by 0.29 eV on average (53% of their mean size), and too low in 4. On the same structures the error was 0.30 eV (53%) in HSE06-D3(BJ), 0.26 eV (47%) in rev-vdW-DF2, 0.28 eV (51%) in RPBE. Of 9 differences over 0.3 eV between those cases, r²SCAN+rVV10 had the right sign in 8, and was off by 0.39 eV (72%) on average. The references are all one laboratory's, from growth that may not have reached equilibrium, and no compound was checked.", "On our structures, mostly of non-metals, VASP's single points repeated 133 of r²SCAN+rVV10's barriers to 0.008 eV on average (1% of their mean size), and 159 reaction energies to 0.012 eV (1%). A finer k-mesh moved such values by under 0.01 eV on average (under 1%), and by 0.17 eV at most.", "Segregation energies can depend more on the k-mesh than that average, where the dopant gives a carrier. A dopant can also give its carrier to the surface's own states, and its energy then needn't have levelled off by the deep reference's layer.", "Energies are electronic ones, extrapolated to no smearing, with no zero-point, thermal or entropy terms and no spin–orbit coupling. They hold for this slab and coverage, and the slab's size wasn't varied for this case."], "values": [{"quantity": "segregation energy to the top atomic layer", "definition": "The neutral slab's energy with the As atom there, less that with it in the sixth atomic layer, so it's negative where the shallower site is favoured. There is one As atom to 123 Å² of the face, so neither state is the dilute bulk's.", "eV": {"r²SCAN+rVV10": -4.02, "HSE06-D3(BJ)": -3.81, "rev-vdW-DF2": -3.92, "RPBE": -4.07, "ωB97M-V": -4.0}, "agreement": "The slab's 4 methods with dispersion agree on the sign, and span 0.21 eV, or 5% of r²SCAN+rVV10's value. RPBE, without dispersion, has the same sign as r²SCAN+rVV10."}, {"quantity": "segregation energy to the second atomic layer", "definition": "As for the value before, at this site.", "eV": {"r²SCAN+rVV10": -1.44, "HSE06-D3(BJ)": -1.3, "rev-vdW-DF2": -1.38, "RPBE": -1.44, "ωB97M-V": -1.32}, "agreement": "The slab's 4 methods with dispersion agree on the sign, and span 0.14 eV, or 10% of r²SCAN+rVV10's value. RPBE, without dispersion, has the same sign as r²SCAN+rVV10."}, {"quantity": "segregation energy to the third atomic layer", "definition": "As for the value before, at this site.", "eV": {"r²SCAN+rVV10": -0.55, "HSE06-D3(BJ)": -0.51, "rev-vdW-DF2": -0.56, "RPBE": -0.65, "ωB97M-V": -0.54}, "agreement": "The slab's 4 methods with dispersion agree on the sign, and span 0.05 eV, or 9% of r²SCAN+rVV10's value. RPBE, without dispersion, has the same sign as r²SCAN+rVV10."}, {"quantity": "segregation energy to the fourth atomic layer", "definition": "As for the value before, at this site.", "eV": {"r²SCAN+rVV10": -0.11, "HSE06-D3(BJ)": -0.1, "rev-vdW-DF2": -0.12, "RPBE": -0.12, "ωB97M-V": -0.09}, "agreement": "The slab's 4 methods with dispersion agree on the sign, and span 0.03 eV, or 27% of r²SCAN+rVV10's value. RPBE, without dispersion, has the same sign as r²SCAN+rVV10."}], "states": {"about": "All of these are r²SCAN+rVV10's, unless a key names another method. An atom's number is its place in the cell, and a bonded neighbour is any atom within about 1.3 times the sum of the covalent radii, which at a saddle can be a mere contact. A slab's gap and edges are those of the whole thin slab at its k-points, surface states and underside included, so they aren't the material's own. Those points omit Γ, so they can overstate even the slab's gap, and serve only to compare states. The dipole is the whole cell's, and is positive where its positive end is on top.", "each": [{"state": "As in the top atomic layer", "formula": "Al₈₀AsN₇₉H₁₆", "forms_relaxed_by_dft": 1, "bonded_neighbours_Å": {"As6": "Al2 2.33, Al26 2.45, Al27 2.45"}, "bader_charges_e": {"As6": -2.11}, "gap_eV": {"r²SCAN+rVV10": 2.5, "HSE06-D3(BJ)": 3.08}, "band_edges_from_the_vacuum_eV": {"r²SCAN+rVV10": {"highest_filled": -5.15, "lowest_empty": -2.65}, "HSE06-D3(BJ)": {"highest_filled": -5.5, "lowest_empty": -2.42}}, "dipole_e_Å": 0.76, "positions_Å": "Al2 4.66 2.44 19.07; As6 4.66 4.52 20.12; Al26 3.01 4.95 18.36; Al27 6.30 4.95 18.36"}, {"state": "As in the second atomic layer", "formula": "Al₈₀AsN₇₉H₁₆", "forms_relaxed_by_dft": 1, "bonded_neighbours_Å": {"As22": "Al1 2.24, Al2 2.24, Al18 2.37, Al34 2.64"}, "bader_charges_e": {"As22": -2.18}, "gap_eV": {"r²SCAN+rVV10": 2.72, "HSE06-D3(BJ)": 3.4}, "band_edges_from_the_vacuum_eV": {"r²SCAN+rVV10": {"highest_filled": -5.24, "lowest_empty": -2.52}, "HSE06-D3(BJ)": {"highest_filled": -5.67, "lowest_empty": -2.27}}, "dipole_e_Å": 0.96, "positions_Å": "Al1 1.24 2.95 19.22; Al2 4.97 2.95 19.22; Al18 3.10 -0.58 18.46; As22 3.10 1.73 19.01; Al34 3.10 2.48 16.48"}, {"state": "As in the third atomic layer", "formula": "Al₈₀AsN₇₉H₁₆", "forms_relaxed_by_dft": 1, "bonded_neighbours_Å": {"As38": "Al57 2.24, Al58 2.24, Al34 2.29, Al26 2.33, Al42 2.98"}, "bader_charges_e": {"As38": -2.3}, "gap_eV": {"r²SCAN+rVV10": 2.58, "HSE06-D3(BJ)": 3.16}, "band_edges_from_the_vacuum_eV": {"r²SCAN+rVV10": {"highest_filled": -5.06, "lowest_empty": -2.47}, "HSE06-D3(BJ)": {"highest_filled": -5.38, "lowest_empty": -2.22}}, "dipole_e_Å": 0.87, "positions_Å": "Al26 3.10 5.03 18.92; Al34 3.10 2.10 16.47; As38 3.10 4.38 16.67; Al42 3.10 7.36 16.50; Al57 1.33 5.04 15.47; Al58 4.88 5.04 15.47"}, {"state": "As in the fourth atomic layer", "formula": "Al₈₀AsN₇₉H₁₆", "forms_relaxed_by_dft": 1, "bonded_neighbours_Å": {"As54": "Al35 2.23, Al34 2.23, Al66 2.25, Al50 2.28, Al58 3.05"}, "bader_charges_e": {"As54": -2.29}, "gap_eV": {"r²SCAN+rVV10": 2.97, "HSE06-D3(BJ)": 3.55}, "band_edges_from_the_vacuum_eV": {"r²SCAN+rVV10": {"highest_filled": -5.36, "lowest_empty": -2.39}, "HSE06-D3(BJ)": {"highest_filled": -5.68, "lowest_empty": -2.13}}, "dipole_e_Å": 1.0, "positions_Å": "Al34 2.83 2.62 16.64; Al35 6.49 2.62 16.64; Al50 4.66 -0.45 15.63; As54 4.66 1.83 15.64; Al58 4.66 4.88 15.62; Al66 4.66 2.58 13.52"}, {"state": "As in the sixth atomic layer", "formula": "Al₈₀AsN₇₉H₁₆", "forms_relaxed_by_dft": 1, "bonded_neighbours_Å": {"As86": "Al98 2.23, Al65 2.23, Al66 2.23, Al82 2.27, Al90 3.06"}, "bader_charges_e": {"As86": -2.31}, "gap_eV": {"r²SCAN+rVV10": 3.04, "HSE06-D3(BJ)": 3.61}, "band_edges_from_the_vacuum_eV": {"r²SCAN+rVV10": {"highest_filled": -5.39, "lowest_empty": -2.35}, "HSE06-D3(BJ)": {"highest_filled": -5.7, "lowest_empty": -2.09}}, "dipole_e_Å": 1.01, "positions_Å": "Al65 1.28 2.59 13.97; Al66 4.92 2.59 13.97; Al82 3.10 -0.44 12.92; As86 3.10 1.82 12.94; Al90 3.10 4.88 12.92; Al98 3.10 2.59 10.85"}]}, "run_times": ["r²SCAN+rVV10 relaxation in our DFT code, with the learned potential PET-MAD choosing the steps, 5 runs (176 atoms): 88 to 327 s each on 16 vCPUs (AMD EPYC, Intel Xeon).", "r²SCAN+rVV10 single point in our DFT code, with a search for lower electronic states, 5 runs (176 atoms): 125 to 581 s each on 16 vCPUs (AMD EPYC, Intel Xeon).", "rev-vdW-DF2 single point in our DFT code, with a search for lower electronic states, 5 runs (176 atoms): 110 to 188 s each on 16 vCPUs (Intel Xeon).", "RPBE single point in our DFT code, with a search for lower electronic states, 5 runs (176 atoms): 85 to 169 s each on 16 vCPUs (Intel Xeon).", "HSE06-D3(BJ) single point in our DFT code, with a search for lower electronic states, 5 runs (176 atoms): 941 to 1,646 s each on 16 vCPUs (AMD EPYC 9755, Intel Xeon, Intel Xeon Platinum 8488C).", "ωB97M-V single point in our DFT code, with a search for lower electronic states, 5 runs (176 atoms): 2,909 to 8,276 s each on 16 vCPUs (AMD EPYC, AMD EPYC 9755, Intel Xeon, Intel Xeon 6975P-C)."]}